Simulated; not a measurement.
{"formula": "NbPd5Pt6", "space_group": "Immm", "property": "Bader charges", "method": {"name": "r²SCAN, with Bader's analysis of the density", "program": "our DFT code", "known_error": "In our tests on over 100 crystals, our DFT code's and VASP's mean charges of an element differed by 0.01 e in the median, and by about 0.3 e at most, in perchlorates, where our DFT code's match a calculation with all the electrons."}, "notes": ["Sites are numbered by element in the order of the structure's list, and are given only where an element's atoms differ by 0.05 e or more.", "A Bader charge is not an oxidation state: in a salt it's usually smaller, and in an alloy it also counts how the atoms share the space.", "Our own script averages the atoms' charges, and gives any maximum of the density on a bond between two like atoms of a non-metal or metalloid to those atoms.", "Electrons between the atoms, as in an electride, count as an atom's unless the density has a maximum there.", "The values leave out spin–orbit coupling."], "values": {"mean_charges_e": {"Nb": 1.74, "Pd": 0.03, "Pt": -0.32}, "charges_of_unlike_sites_e": {"Pd1": 0.09, "Pd2": 0.1, "Pd3": -0.06, "Pt1": -0.37, "Pt2": -0.29}, "mean_basin_volumes_Å3": {"Nb": 11.4, "Pd": 14.2, "Pt": 16.7}}, "structure": {"cell": {"a": 3.911, "b": 7.937, "c": 11.765}, "sites": [["Nb", "2a", 0, 0, 0], ["Pd", "2d", 0.5, 0, 0.5], ["Pd", "4i", 0, 0, 0.3358], ["Pd", "4j", 0.5, 0, 0.1656], ["Pt", "4h", 0, 0.2569, 0.5], ["Pt", "8l", 0, 0.2466, 0.1656]], "relaxed_in": "r²SCAN", "starting_structure": "a calculated one from the Alexandria database"}, "ground_state": {"method": "r²SCAN", "program": "our DFT code", "energy_above_hull_meV_per_atom": 0, "magnetic_order": "none"}, "run_times": {"this_property": ["Our DFT code, r²SCAN single point with Bader charges (12 atoms, 540 k-points): 10 s on 16 vCPUs (AMD EPYC)."]}}